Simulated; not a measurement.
{"formula": "LaCu2Zn5", "space_group": "Immm", "property": "orbital make-up of the electronic states", "method": {"name": "r²SCAN, with Löwdin's projections of the states", "program": "our DFT code", "known_error": "In our tests on 61 crystals, our DFT code and VASP agreed within 0.05 eV on a centre and 1 point on a share nine times in ten, but another choice of orbitals often changes a share by 10 to 60% of itself, and typically moves a centre by 0.1 eV, or by 0.3 for an early metal's d and 0.7 for a metal's p."}, "notes": ["Our DFT code projects the states on free atoms' orbitals, made orthogonal by Löwdin's method, and our own script averages over energy, so counts and shares are approximate.", "A shell's centre is the mean energy of the middle 80% of its filled states, over all its element's atoms, and its marks are the means around their 10% and 90% points. Its count includes its share of the bonds, so a formally empty shell has one too.", "In our tests against measurement (in arXiv:1505.05245 and arXiv:2007.11150), r²SCAN put the d states of Zn and Cd 1.6 to 3.2 eV too high.", "Energies are from the Fermi level, and states are counted down to −12 eV, or −17 for La 5d and Zn 3d. A shell may have gaps between its marks, so its centre is a mean and needn't be a level. Weight in a distant band can pull a mark far out, and the centre too.", "Densities of states are of both spins, and are converged to about 5%, except beside narrow peaks and in dips. Those at the Fermi level are averaged over about 0.1 eV, so beside a steep edge they take in its tail.", "The d shell of La is wide enough to take in part of the neighbours' states, so its weight in the filled states and at the Fermi level can be too high.", "The f shell of La is empty in the free atom, so its count is mixed in from other states, and its weight in the filled states and at the Fermi level depends much on the projection."], "caution": "Some of these results are doubtful; see the notes after them.", "values": {"filled_shells": {"La 5d": {"electrons_per_atom": 2.8, "centre_eV": -2.03, "lower_mark_eV": -5.9, "upper_mark_eV": -0.3}, "La 4f": {"electrons_per_atom": 0.2, "centre_eV": -1.58, "lower_mark_eV": -4.8, "upper_mark_eV": -0.2}, "Cu 3d": {"electrons_per_atom": 9.8, "centre_eV": -3.32, "lower_mark_eV": -4.1, "upper_mark_eV": -2.7}, "Zn 3d": {"electrons_per_atom": 10.0, "centre_eV": -7.35, "lower_mark_eV": -7.8, "upper_mark_eV": -6.9}}, "states_at_the_fermi_level_per_eV_per_atom": 0.46, "mean_states_per_eV_per_atom_in_ranges_from_the_fermi_level": {"−1.5 to 0 eV": 0.42, "−0.3 to 0 eV": 0.45, "0 to 0.3 eV": 0.44, "0 to 1.5 eV": 0.36}, "shares_at_the_fermi_level_percent": {"La 5d": 31, "Cu 3d": 5, "La 4f": 3, "Zn 3d": 1, "the rest": 60}, "states_at_the_fermi_level_per_eV_per_atom_of_its_element": {"La 5d": 1.14, "La 4f": 0.11, "Cu 3d": 0.088, "Zn 3d": 0.008}}, "structure": {"cell": {"a": 4.018, "b": 7.06, "c": 9.488}, "sites": [["La", "2a", 0, 0, 0], ["Cu", "4j", 0.5, 0, 0.2503], ["Zn", "2d", 0.5, 0, 0.5], ["Zn", "8l", 0, 0.1829, 0.3512]], "relaxed_in": "r²SCAN", "starting_structure": "a calculated one from the Alexandria database"}, "ground_state": {"method": "r²SCAN", "program": "our DFT code", "energy_above_hull_meV_per_atom": 69, "magnetic_order": "none"}, "notes_on_the_results": {"notes": ["Within 1.5 eV of the Fermi level the density of states, per eV and atom and averaged over about 0.1 eV, is highest (0.50) at −0.50 eV. Within 1.5 eV of the Fermi level it is lowest (0.28) at +0.90 eV.", "The rest of the states lies in shells that aren't named, such as most elements' outer s, or in no orbital, as between the atoms. At the Fermi level it is so large that the named shells are a poor description. Most metals' empty p shells aren't projected on, so their neighbours' counts and shares take in part of that weight."]}, "run_times": {"this_property": ["Our DFT code, r²SCAN single point with density of states (8 atoms, 10×10×10 k-mesh, 19×19×19 k-mesh for the density of states): 50 s on 16 vCPUs (AMD EPYC)."]}}